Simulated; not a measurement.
{"series": "The ions of Nb(NtBu)(NEt2)ₙ, in the gas", "what_changes": "the number of NEt2 ligands, n", "about": "These values are gathered from the members' own records, and the series may have further members that aren't given here. A pair of members is compared in the methods that have both. The methods disagree on it if two put it in opposite orders, each by more than any stated margin, and it's otherwise too close to tell if one is within that margin. Signs are counted likewise. A percentage is null where the mean size is within the margin. Agreement between methods doesn't show that they're right.", "quantities": [{"quantity": "the vertical ionisation energy, in eV", "methods_and_checks": ["Single points in PySCF, in a triple-zeta basis with diffuse functions (quadruple zeta for CCSD(T)), on ωB97X-D3(BJ) structures, with a shared spin–orbit shift and, unless the value is vertical, zero-point energy. A member may never have been made. The check that follows covers only the members that are marked as within it. On 24 measured vertical ionisation energies of transition metals' compounds (d⁰ and d¹⁰ halides and oxides, metallocenes and two carbonyls), ωB97M-V is off by a mean of 0.22 eV (2.3%), which passes the limit of 5% that was set beforehand, as do its trends."], "members": [{"member": "Nb(NtBu)", "note": "In the reference determinant of B2GP-PLYP-D3(BJ), Nb(NtBu)⁺ at the neutral's structure is a mixture of spins (⟨S²⟩ is 2.21, against 2.00 for a pure triplet), which makes B2GP-PLYP-D3(BJ) less sure.", "ωB97M-V": 6.27, "PBE0-D3(BJ)": 6.48, "r²SCAN-D4": 6.48, "B2GP-PLYP-D3(BJ)": 6.43, "CCSD(T)": 6.46}, {"member": "Nb(NtBu)(NEt2)", "note": "The singlet of Nb(NtBu)(NEt2) lies too close to its triplet to be sure of its spin.", "ωB97M-V": 6.12, "PBE0-D3(BJ)": 6.14, "r²SCAN-D4": 6.12, "B2GP-PLYP-D3(BJ)": 6.08}, {"member": "Nb(NtBu)(NEt2)2", "ωB97M-V": 6.01, "PBE0-D3(BJ)": 5.91, "r²SCAN-D4": 5.88, "B2GP-PLYP-D3(BJ)": 5.74}, {"member": "Nb(NtBu)(NEt2)3", "ωB97M-V": 7.19, "PBE0-D3(BJ)": 6.73, "r²SCAN-D4": 6.49, "B2GP-PLYP-D3(BJ)": 7.03}], "agreement": {"margin": 0.05, "all methods": {"on_each_member's_sign": {"agree": 4, "disagree": 0}, "on_each_pair's_order": {"agree": 5, "disagree": 0, "too_close_to_tell": 1}}, "PBE0-D3(BJ) against ωB97M-V": {"on_each_member's_sign": {"agree": 4, "disagree": 0}, "on_each_pair's_order": {"agree": 6, "disagree": 0}, "mean_difference": -0.0825, "mean_absolute_difference_as_percent_of_the_mean_size": 3.1, "mean_absolute_difference_in_changes_between_members_as_percent_of_their_mean_size": 57.7}, "r²SCAN-D4 against ωB97M-V": {"on_each_member's_sign": {"agree": 4, "disagree": 0}, "on_each_pair's_order": {"agree": 5, "disagree": 0, "too_close_to_tell": 1}, "mean_difference": -0.155, "mean_absolute_difference_as_percent_of_the_mean_size": 4.1, "mean_absolute_difference_in_changes_between_members_as_percent_of_their_mean_size": 77.5}, "B2GP-PLYP-D3(BJ) against ωB97M-V": {"on_each_member's_sign": {"agree": 4, "disagree": 0}, "on_each_pair's_order": {"agree": 6, "disagree": 0}, "mean_difference": -0.0775, "mean_absolute_difference_as_percent_of_the_mean_size": 2.5, "mean_absolute_difference_in_changes_between_members_as_percent_of_their_mean_size": 38.2}}}, {"quantity": "the adiabatic ionisation energy, in eV", "methods_and_checks": ["Single points in PySCF, in a triple-zeta basis with diffuse functions (quadruple zeta for CCSD(T)), on ωB97X-D3(BJ) structures, with a shared spin–orbit shift and, unless the value is vertical, zero-point energy. A member may never have been made. Each ion has the lowest form that any start reached. Other isomers weren't searched for, and may lie lower. The check that follows covers only the members that are marked as within it. On 23 measured adiabatic ionisation energies of transition metals' compounds (small oxides, carbonyls, Cp compounds and three monofluorides), ωB97M-V is off by a mean of 0.22 eV (2.9%), which passes the limit of 5% that was set beforehand, as do its trends."], "members": [{"member": "Nb(NtBu)", "ωB97M-V": 6.26, "PBE0-D3(BJ)": 6.48, "r²SCAN-D4": 6.47, "B2GP-PLYP-D3(BJ)": 6.39, "CCSD(T)": 6.47}, {"member": "Nb(NtBu)(NEt2)", "note": "Nb(NtBu)(NEt2)⁺ has 1 new Nb–C contact at a bonding distance (2.65 Å). So this value isn't comparable with an intact ion's. The singlet of Nb(NtBu)(NEt2) lies too close to its triplet to be sure of its spin.", "ωB97M-V": 5.33, "PBE0-D3(BJ)": 5.28, "r²SCAN-D4": 5.26, "B2GP-PLYP-D3(BJ)": 5.09}, {"member": "Nb(NtBu)(NEt2)2", "note": "Nb(NtBu)(NEt2)2⁺ has 1 new Nb–C contact at a bonding distance (2.62 Å). So this value isn't comparable with an intact ion's.", "ωB97M-V": 5.58, "PBE0-D3(BJ)": 5.44, "r²SCAN-D4": 5.43, "B2GP-PLYP-D3(BJ)": 5.26}, {"member": "Nb(NtBu)(NEt2)3", "ωB97M-V": 6.72, "PBE0-D3(BJ)": 6.52, "r²SCAN-D4": 6.39, "B2GP-PLYP-D3(BJ)": 6.64}], "agreement": {"margin": 0.05, "all methods": {"on_each_member's_sign": {"agree": 4, "disagree": 0}, "on_each_pair's_order": {"agree": 5, "disagree": 1}}, "PBE0-D3(BJ) against ωB97M-V": {"on_each_member's_sign": {"agree": 4, "disagree": 0}, "on_each_pair's_order": {"agree": 5, "disagree": 0, "too_close_to_tell": 1}, "mean_difference": -0.0425, "mean_absolute_difference_as_percent_of_the_mean_size": 2.6, "mean_absolute_difference_in_changes_between_members_as_percent_of_their_mean_size": 27.8}, "r²SCAN-D4 against ωB97M-V": {"on_each_member's_sign": {"agree": 4, "disagree": 0}, "on_each_pair's_order": {"agree": 5, "disagree": 1}, "mean_difference": -0.085, "mean_absolute_difference_as_percent_of_the_mean_size": 3.2, "mean_absolute_difference_in_changes_between_members_as_percent_of_their_mean_size": 35.1}, "B2GP-PLYP-D3(BJ) against ωB97M-V": {"on_each_member's_sign": {"agree": 4, "disagree": 0}, "on_each_pair's_order": {"agree": 6, "disagree": 0}, "mean_difference": -0.128, "mean_absolute_difference_as_percent_of_the_mean_size": 3.2, "mean_absolute_difference_in_changes_between_members_as_percent_of_their_mean_size": 31.1}}}, {"quantity": "the adiabatic electron affinity, in eV", "methods_and_checks": ["Single points in PySCF, in a triple-zeta basis with diffuse functions (quadruple zeta for CCSD(T)), on ωB97X-D3(BJ) structures, with a shared spin–orbit shift and, unless the value is vertical, zero-point energy. A member may never have been made. Each ion has the lowest form that any start reached. Other isomers weren't searched for, and may lie lower. The check that follows covers only the members that are marked as within it. On 36 measured adiabatic electron affinities of transition metals' compounds (mostly oxides and carbonyls, with only two halides), ωB97M-V is off by a mean of 0.20 eV (9.8%), which passes the limit of 12% that was set beforehand, as do its trends."], "members": [{"member": "Nb(NtBu)", "note": "In the reference determinant of CCSD(T), Nb(NtBu)⁻ is a mixture of spins (⟨S²⟩ is 2.29, against 2.00 for a pure triplet), which makes CCSD(T) and B2GP-PLYP-D3(BJ) less sure.", "ωB97M-V": 0.93, "PBE0-D3(BJ)": 0.71, "r²SCAN-D4": 0.69, "B2GP-PLYP-D3(BJ)": 0.77, "CCSD(T)": 1.05}, {"member": "Nb(NtBu)(NEt2)", "note": "The methods disagree on the spin of Nb(NtBu)(NEt2)⁻: the quartet is lower in PBE0-D3(BJ) and r²SCAN-D4, by up to 0.13 eV. The relaxed Nb(NtBu)(NEt2)⁻ is taken as the doublet in every method. The singlet of Nb(NtBu)(NEt2) lies too close to its triplet to be sure of its spin. Its own record has more doubts.", "ωB97M-V": 0.8, "PBE0-D3(BJ)": 0.6, "r²SCAN-D4": 0.63, "B2GP-PLYP-D3(BJ)": 0.6}, {"member": "Nb(NtBu)(NEt2)2", "ωB97M-V": 0.49, "PBE0-D3(BJ)": 0.33, "r²SCAN-D4": 0.35, "B2GP-PLYP-D3(BJ)": 0.41}, {"member": "Nb(NtBu)(NEt2)3", "ωB97M-V": 0.08, "PBE0-D3(BJ)": -0.05, "r²SCAN-D4": -0.05, "B2GP-PLYP-D3(BJ)": -0.28}], "agreement": {"margin": 0.05, "all methods": {"on_each_member's_sign": {"agree": 3, "disagree": 1}, "on_each_pair's_order": {"agree": 6, "disagree": 0}}, "PBE0-D3(BJ) against ωB97M-V": {"on_each_member's_sign": {"agree": 3, "disagree": 0, "too_close_to_tell": 1}, "on_each_pair's_order": {"agree": 6, "disagree": 0}, "mean_difference": -0.178, "mean_absolute_difference_as_percent_of_the_mean_size": 30.9, "mean_absolute_difference_in_changes_between_members_as_percent_of_their_mean_size": 10.8}, "r²SCAN-D4 against ωB97M-V": {"on_each_member's_sign": {"agree": 3, "disagree": 0, "too_close_to_tell": 1}, "on_each_pair's_order": {"agree": 6, "disagree": 0}, "mean_difference": -0.17, "mean_absolute_difference_as_percent_of_the_mean_size": 29.6, "mean_absolute_difference_in_changes_between_members_as_percent_of_their_mean_size": 12.6}, "B2GP-PLYP-D3(BJ) against ωB97M-V": {"on_each_member's_sign": {"agree": 3, "disagree": 1}, "on_each_pair's_order": {"agree": 6, "disagree": 0}, "mean_difference": -0.2, "mean_absolute_difference_as_percent_of_the_mean_size": 34.8, "mean_absolute_difference_in_changes_between_members_as_percent_of_their_mean_size": 30.8}}}, {"quantity": "the peak of the total cross section for ionisation by electrons, in Å²", "methods_and_checks": ["The binary-encounter-Bethe (BEB) model, on PySCF's Hartree–Fock orbitals with its threshold moved to DFT's ionisation energy, or on G₀W₀'s levels from ωB97X-D3(BJ). Both have core potentials beyond Ne. On 1 measured peak cross section of a transition metal's compound, BEB on Hartree–Fock's levels is off by 0.30 Å² (2.0%), but that is too few to judge."], "members": [{"member": "Nb(NtBu)", "BEB on Hartree–Fock's levels": 19.1, "BEB on G₀W₀'s levels": 22.1}, {"member": "Nb(NtBu)(NEt2)", "note": "The singlet of Nb(NtBu)(NEt2) lies too close to its triplet to be sure of its spin.", "BEB on Hartree–Fock's levels": 30.9, "BEB on G₀W₀'s levels": 36.1}, {"member": "Nb(NtBu)(NEt2)2", "BEB on Hartree–Fock's levels": 43.1, "BEB on G₀W₀'s levels": 50.1}, {"member": "Nb(NtBu)(NEt2)3", "BEB on Hartree–Fock's levels": 55.4}], "agreement": {"BEB on G₀W₀'s levels against BEB on Hartree–Fock's levels": {"on_each_member's_sign": {"agree": 3, "disagree": 0}, "on_each_pair's_order": {"agree": 3, "disagree": 0}, "mean_difference": 5.07, "mean_absolute_difference_as_percent_of_the_mean_size": 16.3, "mean_absolute_difference_in_changes_between_members_as_percent_of_their_mean_size": 16.7}}}, {"quantity": "the mean static electronic polarisability, in Å³", "methods_and_checks": ["ωB97M-V without its VV10 term, in PySCF, with all electrons in x2c-TZVPPall and diffuse functions. The polarisability is the electronic part alone, from the dipole in small static fields. The check that follows covers only the members that are marked as within it. On 16 measured polarisabilities (of hydrides, halides, three metallocenes and OsO4), ωB97M-V is off by a mean of 0.31 Å³ (3.6%), which passes the limit of 6% that was set beforehand, as do its trends."], "members": [{"member": "Nb(NtBu)", "ωB97M-V": 24.1}, {"member": "Nb(NtBu)(NEt2)", "note": "The singlet of Nb(NtBu)(NEt2) lies too close to its triplet to be sure of its spin.", "ωB97M-V": 28.1}, {"member": "Nb(NtBu)(NEt2)2", "ωB97M-V": 34.0}, {"member": "Nb(NtBu)(NEt2)3", "ωB97M-V": 41.8}]}]}